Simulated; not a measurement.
{"formula": "CsMgCl3", "space_group": "P6_3/mmc", "property": "electric field gradients and quadrupole couplings", "method": {"name": "r²SCAN+rVV10", "program": "dft", "known_error": "In our tests on 74 crystals, 83 quadrupole couplings of various elements lay typically 10% from the measured ones, and within 25% four times in five, though small ones can be far off."}, "notes": ["The gradients are for atoms at rest. Vzz is the tensor's principal value of largest size. A coupling is the size of eQVzz/h, for the isotope's tabulated quadrupole moment Q (Stone, IAEA, INDC(NDS)-0833, 2021).", "The remaining notes are on the crystal's structure and ground state.", "The gap of a halide in r²SCAN+rVV10 is typically 25 to 35% too narrow, by our tests."], "structure": {"cell": {"a": 7.188, "c": 6.124}, "sites": [["Cs", "2c", "1/3", "2/3", 0.25], ["Mg", "2a", 0, 0, 0], ["Cl", "6h", 0.842, 0.684, 0.25]], "relaxed_in": "r²SCAN+rVV10", "starting_structure": "a calculated one from the Materials Project"}, "values": {"sites": {"Cs": {"Vzz_1e21_V_per_m2": 3.53, "asymmetry": 0.0, "isotope": "133Cs", "quadrupole_coupling_size_MHz": 0.293, "highest_NQR_line_MHz": 0.063}, "Mg": {"Vzz_1e21_V_per_m2": -0.23, "asymmetry": 0.0, "isotope": "25Mg", "quadrupole_coupling_size_MHz": 1.09, "highest_NQR_line_MHz": 0.328}, "Cl": {"Vzz_1e21_V_per_m2": -4.65, "asymmetry": 0.28, "Vzz_axis": "at right angles to c", "isotope": "35Cl", "quadrupole_coupling_size_MHz": 9.19, "highest_NQR_line_MHz": 4.65}}}, "ground_state": {"method": "r²SCAN+rVV10", "program": "dft", "energy_above_hull_meV_per_atom": 0, "magnetic_order": "none"}, "notes_on_the_results": {"notes": ["By Löwdin's projections, Cl's p orbital along the axis of Vzz holds 1.89 electrons, and the two across it 1.87 each on average. These counts move charge from anions to cations, so they compare only between sites with like neighbours, and to about 0.03 electron. In our tests an imbalance of under 0.2 electron followed the gradient poorly."]}, "run_times": {"this_property": ["r²SCAN+rVV10 single point with electric field gradients (10 atoms, 162 k-points): 10 s on 4 vCPUs (AMD EPYC).", "r²SCAN+rVV10 single point (10 atoms, 162 k-points): 13 s on 4 vCPUs (AMD EPYC).", "Together these used 92 vCPU-seconds."]}}